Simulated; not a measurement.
{"material": "Cd₀.₇₅Mg₀.₂₅Se/In₀.₈₁₂₅Al₀.₁₈₇₅As on InAs(110)", "family": "junctions between semiconductors of different families", "design": {"substrate": "InAs", "face": "110", "first": "Cd0.75Mg0.25Se", "second": "In0.8125Al0.1875As"}, "junction": "Cd₀.₇₅Mg₀.₂₅Se/In₀.₈₁₂₅Al₀.₁₈₇₅As on InAs(110)", "substrate": "InAs", "face": "110", "method": "VASP. Each layer is strained to the substrate's lattice and relaxed in r²SCAN+rVV10. Its band edges are HSE06's, plus the shift that spin–orbit coupling gives the valence edge in r²SCAN. A superlattice of the two, relaxed in r²SCAN, lines them up. An alloy's conduction edge is the centre of its lowest unfolded valley. Its valence edge comes from the centre of its cell's three top levels, split again by the standard three-band formula, with its parents' calculated splitting under this strain and the cell's own strength of spin–orbit coupling.", "check_against_measurements": {"summary": "Against 14 measured junctions between families, the barrier for holes missed by 0.38 eV on average and by up to 0.75. Ten have germanium or its tin alloy as one side, six of them from one laboratory, and all ten steps came out too large in size. Only two join a III–V to a II–VI, and both came out about 0.2 eV too small. The other two, with silicon and copper chloride, came out 0.6 eV too small, and silicon-rich layers were left out of these rules after that was seen. Ten were measured on (001), where the offset depends on the interface's make-up, and all were calculated on (110). Barriers for electrons missed by 0.34 on average, their changes were no better than predicting none, and the gaps weren't scored.", "properties": {"barrier for holes": {"bar": "missed, with values 0.38 eV off on average against a bar of 0.34, though its error in a change is 0.17 where predicting no change has 0.49", "least_change_taken_as_resolved": "0.65 eV"}}, "failed": {"barrier for electrons": "an error in a change of 0.34 eV, against a bar of 0.17 and 0.33 for predicting no change"}}, "limits": "The atoms are at rest and the interfaces abrupt. Each layer is taken as coherent and uniform, whether or not it could be grown so. This method's gaps are mostly too small, by up to about 0.3 eV in cubic III–V compounds, 0.5 in cubic II–VI ones and 0.9 in ZnO, so it can close a narrow gap that is really open. Real interfaces between families mix and dope each other, which is left out. Against the centre of the top levels in cells of 256 atoms, in r²SCAN without spin–orbit coupling, an alloy's valence edge was mostly within 0.04 eV, but up to 0.12 too low in alloys of very unlike anions, whose highest, partly localised level lay up to 0.18 above it. The small cell also mixes the valleys, so the conduction edge can lie 0.3 eV above the cell's lowest level, and is then uncertain by about 0.1.", "definition": "A barrier is the step in energy that a carrier meets in passing from the first layer into the second, as the mean of the superlattice's two interfaces. For electrons it is the second layer's conduction edge less the first's, and for holes the first layer's valence edge less the second's.", "barriers_eV": {"HSE06": {"electrons": -0.318, "holes": -1.019}, "HSE06 with spin–orbit coupling": {"electrons": -0.318, "holes": -0.982}}, "alignment_as_calculated": "of type I, with both carriers in the second layer, though its smaller barrier is near enough to zero for the method's error to change the type", "first_layer": {"material": "Cd0.75Mg0.25Se", "cell": "one special quasirandom structure of 32 atoms", "unstrained_a_by_Vegards_law_A": 6.07, "mean_strain_in_plane_percent": 0.26, "strain_along_growth_axis_percent": -0.3, "mean_tensile_stress_in_plane_GPa": 0.2, "mean_bond_lengths_A": {"Cd–Se": 2.65, "Mg–Se": 2.575}, "band_gap_eV": {"HSE06": 1.943, "HSE06 with spin–orbit coupling": 1.837}, "HSE06_valleys_above_conduction_edge_eV": {"Γ": [0.0], "L": [1.69, 1.7, 1.75, 1.74], "X": [2.08, 2.08, 2.08], "Δ": [2.21, 2.21, 2.2]}, "splitting_of_top_two_valence_bands_from_its_parents_under_this_strain_eV": 0.017, "small_cells_own_highest_level_above_the_valence_edge_eV": 0.007, "structure_before_relaxing": {"cell_A": [[8.607, 0.0, 0.0], [0.0, 12.172, 0.0], [0.0, 0.0, 8.571]], "symbols": ["Cd", "Se", "Cd", "Se", "Cd", "Se", "Cd", "Se", "Cd", "Se", "Cd", "Se", "Mg", "Se", "Mg", "Se", "Cd", "Se", "Cd", "Se", "Mg", "Se", "Cd", "Se", "Cd", "Se", "Cd", "Se", "Mg", "Se", "Cd", "Se"], "positions_A": [[0.0, 0.0, 1.071], [0.0, 1.522, 3.214], [2.152, 3.043, 3.214], [2.152, 4.564, 1.071], [0.0, 0.0, 5.357], [0.0, 1.522, 7.499], [2.152, 3.043, 7.499], [2.152, 4.564, 5.357], [0.0, 6.086, 1.071], [0.0, 7.608, 3.214], [2.152, 9.129, 3.214], [2.152, 10.65, 1.071], [0.0, 6.086, 5.357], [0.0, 7.608, 7.499], [2.152, 9.129, 7.499], [2.152, 10.65, 5.357], [4.303, 0.0, 1.071], [4.303, 1.522, 3.214], [6.455, 3.043, 3.214], [6.455, 4.564, 1.071], [4.303, 0.0, 5.357], [4.303, 1.522, 7.499], [6.455, 3.043, 7.499], [6.455, 4.564, 5.357], [4.303, 6.086, 1.071], [4.303, 7.608, 3.214], [6.455, 9.129, 3.214], [6.455, 10.65, 1.071], [4.303, 6.086, 5.357], [4.303, 7.608, 7.499], [6.455, 9.129, 7.499], [6.455, 10.65, 5.357]]}, "structure_after_relaxing": {"cell_A": [[8.607, 0.0, 0.0], [0.0, 12.172, 0.0], [0.0, 0.0, 8.558]], "symbols": ["Cd", "Se", "Cd", "Se", "Cd", "Se", "Cd", "Se", "Cd", "Se", "Cd", "Se", "Mg", "Se", "Mg", "Se", "Cd", "Se", "Cd", "Se", "Mg", "Se", "Cd", "Se", "Cd", "Se", "Cd", "Se", "Mg", "Se", "Cd", "Se"], "positions_A": [[0.01, -0.023, 1.063], [0.001, 1.521, 3.213], [2.158, 3.054, 3.237], [2.148, 4.563, 1.067], [0.019, -0.04, 5.351], [-0.004, 1.531, 7.48], [2.155, 3.056, 7.454], [2.149, 4.663, 5.346], [0.0, 6.117, 1.055], [-0.002, 7.58, 3.266], [2.153, 9.125, 3.237], [2.153, 10.585, 1.025], [0.0, 6.088, 5.362], [0.062, 7.625, 7.428], [2.177, 9.108, 7.474], [2.217, 10.651, 5.41], [4.286, -0.005, 1.07], [4.298, 1.486, 3.265], [6.442, 3.052, 3.235], [6.452, 4.573, 1.065], [4.301, -0.004, 5.361], [4.298, 1.497, 7.441], [6.441, 3.054, 7.458], [6.455, 4.665, 5.35], [4.295, 6.105, 1.059], [4.297, 7.564, 3.264], [6.444, 9.11, 3.227], [6.448, 10.629, 1.064], [4.302, 6.081, 5.362], [4.263, 7.605, 7.433], [6.46, 9.097, 7.463], [6.405, 10.694, 5.348]]}}, "second_layer": {"material": "In0.8125Al0.1875As", "cell": "one special quasirandom structure of 32 atoms", "unstrained_a_by_Vegards_law_A": 6.007, "mean_strain_in_plane_percent": 1.32, "strain_along_growth_axis_percent": -0.96, "mean_tensile_stress_in_plane_GPa": 1.7, "mean_bond_lengths_A": {"Al–As": 2.494, "In–As": 2.646}, "band_gap_eV": {"HSE06": 0.606, "HSE06 with spin–orbit coupling": 0.537}, "HSE06_valleys_above_conduction_edge_eV": {"Γ": [0.0], "L": [0.93, 0.93, 1.12, 1.12], "X": [1.48, 1.45, 1.38], "Δ": [1.52, 1.52, 1.5]}, "splitting_of_top_two_valence_bands_from_its_parents_under_this_strain_eV": 0.107, "small_cells_own_highest_level_above_the_valence_edge_eV": 0.009, "structure_before_relaxing": {"cell_A": [[8.607, 0.0, 0.0], [0.0, 12.172, 0.0], [0.0, 0.0, 8.429]], "symbols": ["In", "As", "In", "As", "In", "As", "In", "As", "In", "As", "In", "As", "In", "As", "In", "As", "In", "As", "In", "As", "Al", "As", "Al", "As", "In", "As", "In", "As", "Al", "As", "In", "As"], "positions_A": [[0.0, 0.0, 1.054], [0.0, 1.522, 3.161], [2.152, 3.043, 3.161], [2.152, 4.564, 1.054], [0.0, 0.0, 5.268], [0.0, 1.522, 7.375], [2.152, 3.043, 7.375], [2.152, 4.564, 5.268], [0.0, 6.086, 1.054], [0.0, 7.608, 3.161], [2.152, 9.129, 3.161], [2.152, 10.65, 1.054], [0.0, 6.086, 5.268], [0.0, 7.608, 7.375], [2.152, 9.129, 7.375], [2.152, 10.65, 5.268], [4.303, 0.0, 1.054], [4.303, 1.522, 3.161], [6.455, 3.043, 3.161], [6.455, 4.564, 1.054], [4.303, 0.0, 5.268], [4.303, 1.522, 7.375], [6.455, 3.043, 7.375], [6.455, 4.564, 5.268], [4.303, 6.086, 1.054], [4.303, 7.608, 3.161], [6.455, 9.129, 3.161], [6.455, 10.65, 1.054], [4.303, 6.086, 5.268], [4.303, 7.608, 7.375], [6.455, 9.129, 7.375], [6.455, 10.65, 5.268]]}, "structure_after_relaxing": {"cell_A": [[8.607, 0.0, 0.0], [0.0, 12.172, 0.0], [0.0, 0.0, 8.414]], "symbols": ["In", "As", "In", "As", "In", "As", "In", "As", "In", "As", "In", "As", "In", "As", "In", "As", "In", "As", "In", "As", "Al", "As", "Al", "As", "In", "As", "In", "As", "Al", "As", "In", "As"], "positions_A": [[-0.018, 0.02, 1.026], [0.003, 1.559, 3.163], [2.191, 3.031, 3.196], [2.157, 4.547, 1.053], [-0.015, 0.017, 5.279], [-0.103, 1.65, 7.347], [2.186, 3.029, 7.325], [2.254, 4.664, 5.261], [-0.024, 6.047, 1.035], [-0.007, 7.617, 3.165], [2.192, 9.12, 3.196], [2.16, 10.662, 1.043], [-0.02, 6.047, 5.274], [-0.0, 7.644, 7.352], [2.19, 9.123, 7.326], [2.257, 10.78, 5.272], [4.32, 0.012, 1.03], [4.305, 1.442, 3.253], [6.419, 3.032, 3.191], [6.442, 4.457, 0.954], [4.322, 0.024, 5.278], [4.406, 1.534, 7.262], [6.42, 3.039, 7.326], [6.351, 4.574, 5.358], [4.322, 6.042, 1.038], [4.316, 7.5, 3.256], [6.419, 9.112, 3.195], [6.447, 10.634, 1.052], [4.32, 6.051, 5.277], [4.304, 7.525, 7.263], [6.417, 9.117, 7.323], [6.351, 10.753, 5.259]]}}, "superlattice_before_relaxing": {"cell_A": [[8.607, 0.0, 0.0], [0.0, 12.172, 0.0], [0.0, 0.0, 33.945]], "symbols": ["Cd", "Se", "Cd", "Se", "Cd", "Se", "Cd", "Se", "Cd", "Se", "Cd", "Se", "Mg", "Se", "Mg", "Se", "Cd", "Se", "Cd", "Se", "Mg", "Se", "Cd", "Se", "Cd", "Se", "Cd", "Se", "Mg", "Se", "Cd", "Se", "Cd", "Se", "Cd", "Se", "Cd", "Se", "Cd", "Se", "Cd", "Se", "Cd", "Se", "Mg", "Se", "Mg", "Se", "Cd", "Se", "Cd", "Se", "Mg", "Se", "Cd", "Se", "Cd", "Se", "Cd", "Se", "Mg", "Se", "Cd", "Se", "In", "As", "In", "As", "In", "As", "In", "As", "In", "As", "In", "As", "In", "As", "In", "As", "In", "As", "In", "As", "Al", "As", "Al", "As", "In", "As", "In", "As", "Al", "As", "In", "As", "In", "As", "In", "As", "In", "As", "In", "As", "In", "As", "In", "As", "In", "As", "In", "As", "In", "As", "In", "As", "Al", "As", "Al", "As", "In", "As", "In", "As", "Al", "As", "In", "As"], "positions_A": [[0.01, 12.149, 1.063], [0.001, 1.521, 3.213], [2.158, 3.054, 3.237], [2.148, 4.563, 1.067], [0.019, 12.132, 5.351], [8.603, 1.531, 7.48], [2.155, 3.056, 7.454], [2.149, 4.663, 5.346], [0.0, 6.117, 1.055], [8.605, 7.58, 3.266], [2.153, 9.125, 3.237], [2.153, 10.585, 1.025], [0.0, 6.088, 5.362], [0.062, 7.625, 7.428], [2.177, 9.108, 7.474], [2.217, 10.651, 5.41], [4.286, 12.167, 1.07], [4.298, 1.486, 3.265], [6.442, 3.052, 3.235], [6.452, 4.573, 1.065], [4.301, 12.168, 5.361], [4.298, 1.497, 7.441], [6.441, 3.054, 7.458], [6.455, 4.665, 5.35], [4.295, 6.105, 1.059], [4.297, 7.564, 3.264], [6.444, 9.11, 3.227], [6.448, 10.629, 1.064], [4.302, 6.081, 5.362], [4.263, 7.605, 7.433], [6.46, 9.097, 7.463], [6.405, 10.694, 5.348], [0.01, 12.149, 9.621], [0.001, 1.521, 11.772], [2.158, 3.054, 11.795], [2.148, 4.563, 9.625], [0.019, 12.132, 13.909], [8.603, 1.531, 16.038], [2.155, 3.056, 16.013], [2.149, 4.663, 13.904], [0.0, 6.117, 9.613], [8.605, 7.58, 11.825], [2.153, 9.125, 11.796], [2.153, 10.585, 9.583], [0.0, 6.088, 13.92], [0.062, 7.625, 15.986], [2.177, 9.108, 16.032], [2.217, 10.651, 13.968], [4.286, 12.167, 9.629], [4.298, 1.486, 11.824], [6.442, 3.052, 11.793], [6.452, 4.573, 9.624], [4.301, 12.168, 13.919], [4.298, 1.497, 15.999], [6.441, 3.054, 16.017], [6.455, 4.665, 13.908], [4.295, 6.105, 9.617], [4.297, 7.564, 11.823], [6.444, 9.11, 11.785], [6.448, 10.629, 9.623], [4.302, 6.081, 13.92], [4.263, 7.605, 15.991], [6.46, 9.097, 16.022], [6.405, 10.694, 13.907], [8.589, 0.02, 18.143], [0.003, 1.559, 20.28], [2.191, 3.031, 20.312], [2.157, 4.547, 18.17], [8.592, 0.017, 22.395], [8.504, 1.65, 24.463], [2.186, 3.029, 24.442], [2.254, 4.664, 22.378], [8.583, 6.047, 18.152], [8.6, 7.617, 20.282], [2.192, 9.12, 20.312], [2.16, 10.662, 18.16], [8.587, 6.047, 22.391], [8.607, 7.644, 24.468], [2.19, 9.123, 24.442], [2.257, 10.78, 22.389], [4.32, 0.012, 18.146], [4.305, 1.442, 20.37], [6.419, 3.032, 20.308], [6.442, 4.457, 18.07], [4.322, 0.024, 22.394], [4.406, 1.534, 24.379], [6.42, 3.039, 24.442], [6.351, 4.574, 22.474], [4.322, 6.042, 18.154], [4.316, 7.5, 20.373], [6.419, 9.112, 20.311], [6.447, 10.634, 18.168], [4.32, 6.051, 22.393], [4.304, 7.525, 24.379], [6.417, 9.117, 24.44], [6.351, 10.753, 22.376], [8.589, 0.02, 26.557], [0.003, 1.559, 28.694], [2.191, 3.031, 28.726], [2.157, 4.547, 26.584], [8.592, 0.017, 30.809], [8.504, 1.65, 32.877], [2.186, 3.029, 32.856], [2.254, 4.664, 30.792], [8.583, 6.047, 26.566], [8.6, 7.617, 28.696], [2.192, 9.12, 28.726], [2.16, 10.662, 26.574], [8.587, 6.047, 30.805], [8.607, 7.644, 32.882], [2.19, 9.123, 32.856], [2.257, 10.78, 30.803], [4.32, 0.012, 26.56], [4.305, 1.442, 28.784], [6.419, 3.032, 28.722], [6.442, 4.457, 26.484], [4.322, 0.024, 30.808], [4.406, 1.534, 32.793], [6.42, 3.039, 32.856], [6.351, 4.574, 30.888], [4.322, 6.042, 26.568], [4.316, 7.5, 28.787], [6.419, 9.112, 28.726], [6.447, 10.634, 26.582], [4.32, 6.051, 30.807], [4.304, 7.525, 32.794], [6.417, 9.117, 32.854], [6.351, 10.753, 30.79]]}, "superlattice_after_relaxing": {"cell_A": [[8.607, 0.0, 0.0], [0.0, 12.172, 0.0], [0.0, 0.0, 33.945]], "symbols": ["Cd", "Se", "Cd", "Se", "Cd", "Se", "Cd", "Se", "Cd", "Se", "Cd", "Se", "Mg", "Se", "Mg", "Se", "Cd", "Se", "Cd", "Se", "Mg", "Se", "Cd", "Se", "Cd", "Se", "Cd", "Se", "Mg", "Se", "Cd", "Se", "Cd", "Se", "Cd", "Se", "Cd", "Se", "Cd", "Se", "Cd", "Se", "Cd", "Se", "Mg", "Se", "Mg", "Se", "Cd", "Se", "Cd", "Se", "Mg", "Se", "Cd", "Se", "Cd", "Se", "Cd", "Se", "Mg", "Se", "Cd", "Se", "In", "As", "In", "As", "In", "As", "In", "As", "In", "As", "In", "As", "In", "As", "In", "As", "In", "As", "In", "As", "Al", "As", "Al", "As", "In", "As", "In", "As", "Al", "As", "In", "As", "In", "As", "In", "As", "In", "As", "In", "As", "In", "As", "In", "As", "In", "As", "In", "As", "In", "As", "In", "As", "Al", "As", "Al", "As", "In", "As", "In", "As", "Al", "As", "In", "As"], "positions_A": [[-0.022, 12.222, 0.957], [0.004, 1.423, 3.242], [2.162, 2.944, 3.267], [2.154, 4.482, 1.097], [0.022, 12.021, 5.363], [8.608, 1.434, 7.479], [2.169, 2.951, 7.444], [2.154, 4.578, 5.35], [-0.015, 6.056, 1.004], [8.606, 7.454, 3.273], [2.155, 9.008, 3.214], [2.158, 10.633, 1.091], [0.001, 5.984, 5.369], [0.052, 7.52, 7.425], [2.157, 9.004, 7.459], [2.215, 10.531, 5.394], [4.321, 12.236, 0.96], [4.3, 1.388, 3.281], [6.445, 2.935, 3.209], [6.437, 4.396, 0.946], [4.293, 12.045, 5.346], [4.305, 1.382, 7.42], [6.441, 2.955, 7.416], [6.453, 4.575, 5.305], [4.306, 6.061, 0.965], [4.305, 7.444, 3.234], [6.453, 8.994, 3.22], [6.445, 10.596, 1.097], [4.301, 5.989, 5.345], [4.248, 7.506, 7.418], [6.448, 8.995, 7.448], [6.403, 10.588, 5.332], [0.014, 12.051, 9.621], [0.005, 1.422, 11.771], [2.168, 2.949, 11.774], [2.157, 4.461, 9.61], [0.01, 12.024, 13.901], [8.608, 1.454, 16.025], [2.161, 3.032, 16.052], [2.155, 4.563, 13.873], [0.004, 6.008, 9.609], [8.61, 7.471, 11.822], [2.161, 9.014, 11.762], [2.156, 10.483, 9.559], [-0.002, 5.96, 13.896], [0.039, 7.521, 15.965], [2.153, 9.027, 15.996], [2.215, 10.548, 13.93], [4.292, 12.066, 9.62], [4.302, 1.376, 11.823], [6.442, 2.95, 11.769], [6.453, 4.466, 9.593], [4.298, 12.057, 13.913], [4.305, 1.423, 15.994], [6.447, 3.037, 16.088], [6.453, 4.554, 13.888], [4.302, 6.009, 9.607], [4.303, 7.453, 11.827], [6.449, 9.001, 11.761], [6.454, 10.527, 9.606], [4.307, 5.968, 13.921], [4.265, 7.522, 16.002], [6.458, 9.085, 16.067], [6.398, 10.588, 13.874], [8.637, -0.034, 18.245], [0.004, 1.658, 20.259], [2.193, 3.139, 20.298], [2.158, 4.605, 18.13], [8.587, 0.131, 22.395], [8.5, 1.755, 24.47], [2.182, 3.132, 24.457], [2.252, 4.756, 22.383], [8.617, 6.105, 18.249], [8.609, 7.75, 20.301], [2.195, 9.255, 20.322], [2.157, 10.606, 18.067], [8.584, 6.143, 22.389], [8.605, 7.741, 24.469], [2.186, 9.225, 24.452], [2.256, 10.897, 22.408], [4.277, -0.04, 18.244], [4.302, 1.535, 20.363], [6.417, 3.136, 20.333], [6.45, 4.622, 18.166], [4.323, 0.136, 22.406], [4.406, 1.643, 24.39], [6.419, 3.144, 24.473], [6.348, 4.667, 22.506], [4.295, 6.1, 18.276], [4.306, 7.63, 20.421], [6.416, 9.231, 20.307], [6.454, 10.679, 18.128], [4.317, 6.148, 22.415], [4.302, 7.63, 24.392], [6.418, 9.22, 24.45], [6.349, 10.86, 22.387], [8.588, 0.121, 26.561], [0.003, 1.658, 28.698], [2.189, 3.138, 28.748], [2.155, 4.65, 26.601], [8.59, 0.13, 30.824], [8.496, 1.732, 32.897], [2.186, 3.048, 32.801], [2.25, 4.778, 30.819], [8.582, 6.153, 26.576], [8.601, 7.719, 28.709], [2.19, 9.226, 28.745], [2.158, 10.763, 26.588], [8.583, 6.168, 30.835], [8.605, 7.72, 32.941], [2.188, 9.159, 32.814], [2.256, 10.889, 30.83], [4.317, 0.114, 26.564], [4.303, 1.543, 28.784], [6.421, 3.133, 28.743], [6.441, 4.563, 26.51], [4.323, 0.134, 30.813], [4.418, 1.608, 32.792], [6.42, 3.095, 32.82], [6.351, 4.684, 30.904], [4.319, 6.146, 26.577], [4.315, 7.605, 28.789], [6.421, 9.215, 28.742], [6.445, 10.736, 26.596], [4.321, 6.163, 30.811], [4.304, 7.595, 32.805], [6.417, 9.155, 32.811], [6.352, 10.86, 30.811]]}, "run_times": ["r²SCAN+rVV10 relaxation of a strained layer in VASP, 2 runs (32 atoms): 1,475 to 3,548 s each on 16 vCPUs (AMD EPYC).", "r²SCAN and HSE06 levels of a strained layer in VASP, 2 runs (32 atoms): 2,172 to 2,398 s each on 16 vCPUs (AMD EPYC, Intel Xeon).", "r²SCAN levels of a strained layer, without and with spin–orbit coupling, in VASP, 2 runs (32 atoms): 509 to 840 s each on 16 vCPUs (AMD EPYC).", "r²SCAN relaxation of the superlattice in VASP (128 atoms): 2,392 s on 60 vCPUs (AMD EPYC)."]}